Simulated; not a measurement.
{"formula": "CaAgF5", "space_group": "P-1", "property": "orbital make-up of the electronic states", "method": {"name": "r²SCAN, with Löwdin's projections of the states", "program": "our DFT code", "known_error": "In our tests on 61 crystals, our DFT code and VASP agreed within 0.05 eV on a centre and 1 point on a share nine times in ten, but another choice of orbitals often changes a share by 10 to 60% of itself, and typically moves a centre by 0.1 eV, or by 0.3 for an early metal's d and 0.7 for a metal's p."}, "notes": ["Our DFT code projects the states on free atoms' orbitals, made orthogonal by Löwdin's method, and our own script averages over energy, so counts and shares are approximate.", "A shell's centre is the mean energy of the middle 80% of its filled states, over all its element's atoms, and its marks are the means around their 10% and 90% points. Its count includes its share of the bonds, so a formally empty shell has one too.", "What a shell has below the lowest energy that is counted, as in the 2s bands of N, O and F, is left out, so its count can be short.", "Energies are from the valence-band top, and states are counted down to −12 eV. A shell may have gaps between its marks, so its centre is a mean and needn't be a level. Weight in a distant band can pull a mark far out, and the centre too.", "The shares of the highest filled and the lowest empty state are means over any states that are degenerate with them. Those within 0.3 eV can differ, since a flatter band nearby can outweigh that state.", "The rest of the states lies in shells that aren't named, such as most elements' outer s, or in no orbital, as between the atoms. Most metals' empty p shells aren't projected on, so their neighbours' counts and shares take in part of that weight.", "The empty d shell of Ca is projected on for the shares, and not for the counts.", "The d shell of Ca is wide enough to take in part of the neighbours' states, so its weight in the filled states can be too high.", "The remaining notes are on the crystal's structure and ground state.", "r²SCAN can choose the wrong magnetic order, or give one to a crystal that really has none."], "caution": "The crystal's structure or ground state is in some doubt; see the notes after the results.", "structure": {"cell": {"a": 5.639, "b": 5.812, "c": 7.967, "alpha": 107.95, "beta": 95.84, "gamma": 110.07}, "sites": [["Ag", "1a", 0, 0, 0], ["Ag", "1g", 0, 0.5, 0.5], ["Ca", "2i", 0.4634, 0.228, 0.7636], ["F", "2i", 0.1171, 0.8868, 0.7627], ["F", "2i", 0.2172, 0.3749, 0.6156], ["F", "2i", 0.2545, 0.8933, 0.1275], ["F", "2i", 0.3062, 0.3511, 0.038], ["F", "2i", 0.3083, 0.761, 0.4704]], "relaxed_in": "r²SCAN", "starting_structure": "a calculated one from the Materials Project"}, "values": {"filled_shells": {"Ag 4d": {"electrons_per_atom": 8.9, "centre_eV": -3.79, "lower_mark_eV": -6.0, "upper_mark_eV": -1.0}, "F 2p": {"electrons_per_atom": 5.7, "centre_eV": -2.8, "lower_mark_eV": -5.0, "upper_mark_eV": -1.4}}, "shares_within_0.3_eV_of_the_valence_band_top_percent": {"F 2p": 57, "Ag 4d": 40, "Ca 3d": 1, "the rest": 2}, "shares_within_0.3_eV_of_the_conduction_band_bottom_percent": {"F 2p": 50, "Ag 4d": 45, "Ca 3d": 1, "the rest": 4}, "shares_of_the_highest_filled_state_percent": {"F 2p": 57, "Ag 4d": 40, "Ca 3d": 1, "the rest": 2}, "shares_of_the_lowest_empty_state_percent": {"F 2p": 48, "Ag 4d": 47, "Ca 3d": 1, "the rest": 5}}, "ground_state": {"method": "r²SCAN", "program": "our DFT code", "energy_above_hull_meV_per_atom": 77, "magnetic_order": "antiferromagnetic", "kind_of_order_is_decided_in_this_method": false}, "notes_on_the_results": {"notes": ["The remaining notes are on the crystal's structure and ground state.", "Started from a learned potential's guess instead, DFT relaxes the crystal into another form, with space group P-1 and 13.68 Å³ per atom, which is 22 meV per atom lower, and which the energy above the hull doesn't count.", "Another structure of this formula, one from the Materials Project in space group P-1 too but 13% smaller in volume, lies 13 meV per atom below the crystal.", "Without a U, the gap in r²SCAN of a compound with moments on an open d shell can be several times too narrow."]}, "run_times": {"this_property": ["Our DFT code, r²SCAN single point with density of states, 2 runs (28 atoms, 60 k-points, 480-point k-mesh for the density of states, spin-polarised): 6.9 to 7.4 min each on 16 vCPUs (AMD EPYC).", "Of these, the runs added for the analysis of the shells (methods run: r²SCAN) used 2.0 vCPU-hours.", "Of these, the runs added for the analysis of the band edges (methods run: r²SCAN) used 1.8 vCPU-hours.", "A calculation may also rest on runs that weren't added for it."]}}